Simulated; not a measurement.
{"formula": "SrPd4Sn4", "space_group": "I4/m", "property": "electric field gradients and quadrupole couplings", "method": {"name": "r²SCAN", "program": "our DFT code", "known_error": "In our tests on 74 crystals, 83 quadrupole couplings of various elements lay typically 10% from the measured ones, and within 25% four times in five, though small ones can be far off."}, "notes": ["The gradients are for atoms at rest. Vzz is the tensor's principal value of largest size. A coupling is the size of eQVzz/h, for the isotope's tabulated quadrupole moment Q (Stone, IAEA, INDC(NDS)-0833, 2021).", "Spin–orbit coupling is left out, which can move the gradients at and beside Sn. In our tests it moved some heavy elements' by next to nothing, and Bi's in Bi₂Se₃ by over half.", "The gradient at Pd is what is left of large parts that cancel. In our repeats of gradients over 0.3 × 10²¹ V/m² that passed our other checks, our DFT code's and VASP's sizes differed by over a quarter at 3 of 36 sites of Pd and 12 of 55 of Pt."], "caution": "Some of these results are doubtful; see the notes after them.", "structure": {"cell": {"a": 9.128, "c": 5.128}, "sites": [["Sr", "2a", 0, 0, 0], ["Pd", "8h", 0.1757, 0.3221, 0], ["Sn", "8h", 0.1248, 0.6159, 0]], "relaxed_in": "r²SCAN", "starting_structure": "a calculated one from the Alexandria database"}, "values": {"sites": {"Sr": {"Vzz_1e21_V_per_m2": 7.7, "asymmetry": 0.0, "isotope": "87Sr", "quadrupole_coupling_size_MHz": 56.8, "highest_NQR_line_MHz": 9.47}, "Pd": {"Vzz_1e21_V_per_m2": -3.78, "asymmetry": 0.77, "Vzz_axis": "at right angles to c (towards a neighbouring Sn)", "isotope": "105Pd", "quadrupole_coupling_size_MHz": 60.3, "highest_NQR_line_MHz": 16.6}, "Sn": {"Vzz_1e21_V_per_m2": -6.1, "asymmetry": 0.74}}}, "ground_state": {"method": "r²SCAN", "program": "our DFT code", "energy_above_hull_meV_per_atom": 94, "magnetic_order": "none"}, "notes_on_the_results": {"notes": ["By Löwdin's projections, Pd's d orbitals hold 9.39 electrons, and dxy + dx²−y² − (dxz + dyz)/2 − dz² is +0.08, with z along the axis of Vzz. These counts move charge from anions to cations, so they compare only between sites with like neighbours, and to about 0.03 electron. A positive imbalance makes Vzz more positive, but uneven p orbitals, which aren't counted, often outweigh it.", "At Sr and Sn, a coarser mesh of k-points may change the gradient by up to a quarter, or by 0.04 × 10²¹ V/m² where it is small."]}, "run_times": {"this_property": ["Our DFT code, r²SCAN single point with electric field gradients, 2 runs (9 atoms): 11 s (1,029 k-points) and 21 s (2,048 k-points) on 16 vCPUs (AMD EPYC).", "Our DFT code, r²SCAN single point (9 atoms, 500 k-points): 28 s on 4 vCPUs (AMD EPYC).", "Together these used 10 vCPU-minutes."]}}